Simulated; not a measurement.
{"formula": "CsPt2Se3", "space_group": "R-3m", "property": "shifts of the vibrations at Γ with pressure", "method": {"name": "harmonic modes at Γ, from force constants by displacements in r²SCAN+rVV10, in cells with 2% less and more volume, with the shape and atoms relaxed", "program": "The DFT code, with our own scripts for the modes and their slopes", "known_error": "In our tests on 14 insulators without moments, half of 62 measured slopes, all under 10 cm⁻¹ per GPa, were met within 0.4, and nine in ten within 1.1."}, "notes": ["A Grüneisen parameter is −d ln ν/d ln V, and a slope is that times the frequency over the bulk modulus, both at zero pressure and 0 K.", "Under 50 cm⁻¹ neither a Grüneisen parameter nor a slope counts as a value, since a small error in the forces can change them much.", "In our tests, two codes' Grüneisen parameters differed by up to 0.15 for lines above 170 cm⁻¹, and mostly by up to 0.4 for those from 90 to 150, and none under 90 was compared. For a line near 90 cm⁻¹ that pressure softens fast, they were −5.9 and −4.4.", "Polar modes are taken at their transverse frequencies.", "The values leave out spin–orbit coupling.", "The remaining notes are on the crystal's structure and ground state.", "The gap in r²SCAN+rVV10 is typically 20 to 30% too narrow, by our tests.", "With spin–orbit coupling a gap in r²SCAN+rVV10 is usually too narrow, so it needn't be nearer the real one than the gap without."], "values": {"highest_mode_slope_cm-1_per_GPa": 3.0, "highest_mode_gruneisen_parameter": 0.37, "least_gruneisen_parameter_of_modes_from_50_cm-1": -0.1, "modes": [{"frequency_cm-1": 40, "symmetry": "Eu", "allowed_in": "infrared", "gruneisen_parameter": null, "slope_cm-1_per_GPa": null, "kinetic_energy_and_motion": "Cs 70%, Pt 19%"}, {"frequency_cm-1": 51, "symmetry": "Eg", "allowed_in": "Raman", "gruneisen_parameter": 2.5, "slope_cm-1_per_GPa": 4.3, "kinetic_energy_and_motion": "Cs 100%"}, {"frequency_cm-1": 70, "symmetry": "A2u", "allowed_in": "infrared", "gruneisen_parameter": 2.2, "slope_cm-1_per_GPa": 5.2, "kinetic_energy_and_motion": "Cs 59%, Pt 26%, Se 16%"}, {"frequency_cm-1": 71, "symmetry": "A1g", "allowed_in": "Raman", "gruneisen_parameter": 3.4, "slope_cm-1_per_GPa": 8.2, "kinetic_energy_and_motion": "Cs 99%"}, {"frequency_cm-1": 75, "symmetry": "Eu", "allowed_in": "infrared", "gruneisen_parameter": 1.1, "slope_cm-1_per_GPa": 2.8, "kinetic_energy_and_motion": "Pt 64%, Se 25%"}, {"frequency_cm-1": 91, "symmetry": "Eu", "allowed_in": "infrared", "gruneisen_parameter": 0.2, "slope_cm-1_per_GPa": 0.5, "kinetic_energy_and_motion": "Pt 86%"}, {"frequency_cm-1": 96, "symmetry": "A2u", "allowed_in": "infrared", "gruneisen_parameter": 1.4, "slope_cm-1_per_GPa": 4.6, "kinetic_energy_and_motion": "Pt 59%, Cs 23%, Se 18%"}, {"frequency_cm-1": 98, "symmetry": "A1u", "allowed_in": "neither Raman nor infrared", "gruneisen_parameter": -0.1, "slope_cm-1_per_GPa": -0.2, "kinetic_energy_and_motion": "Pt 63%, Se 37%"}, {"frequency_cm-1": 122, "symmetry": "A2u", "allowed_in": "infrared", "gruneisen_parameter": 0.0, "slope_cm-1_per_GPa": 0.0, "kinetic_energy_and_motion": "Pt 90%"}, {"frequency_cm-1": 157, "symmetry": "Eu", "allowed_in": "infrared", "gruneisen_parameter": -0.1, "slope_cm-1_per_GPa": -0.3, "kinetic_energy_and_motion": "Pt 54%, Se 46%"}, {"frequency_cm-1": 168, "symmetry": "Eg", "allowed_in": "Raman", "gruneisen_parameter": 0.2, "slope_cm-1_per_GPa": 1.4, "kinetic_energy_and_motion": "Se 100%"}, {"frequency_cm-1": 181, "symmetry": "Eg", "allowed_in": "Raman", "gruneisen_parameter": 0.66, "slope_cm-1_per_GPa": 4.2, "kinetic_energy_and_motion": "Se 100%; stretches Pt–Se"}, {"frequency_cm-1": 183, "symmetry": "A2g", "allowed_in": "neither Raman nor infrared", "gruneisen_parameter": 0.39, "slope_cm-1_per_GPa": 2.5, "kinetic_energy_and_motion": "Se 100%; stretches Pt–Se"}, {"frequency_cm-1": 199, "symmetry": "A1g", "allowed_in": "Raman", "gruneisen_parameter": 0.6, "slope_cm-1_per_GPa": 4.1, "kinetic_energy_and_motion": "Se 100%"}, {"frequency_cm-1": 201, "symmetry": "Eu", "allowed_in": "infrared", "gruneisen_parameter": 0.42, "slope_cm-1_per_GPa": 2.9, "kinetic_energy_and_motion": "Se 50%, Pt 50%; stretches Pt–Se"}, {"frequency_cm-1": 210, "symmetry": "A1g", "allowed_in": "Raman", "gruneisen_parameter": 0.26, "slope_cm-1_per_GPa": 1.9, "kinetic_energy_and_motion": "Se 100%; stretches Pt–Se"}, {"frequency_cm-1": 213, "symmetry": "Eg", "allowed_in": "Raman", "gruneisen_parameter": 0.32, "slope_cm-1_per_GPa": 2.4, "kinetic_energy_and_motion": "Se 100%; stretches Pt–Se"}, {"frequency_cm-1": 218, "symmetry": "A2u", "allowed_in": "infrared", "gruneisen_parameter": 0.21, "slope_cm-1_per_GPa": 1.6, "kinetic_energy_and_motion": "Se 58%, Pt 42%; stretches Pt–Se"}, {"frequency_cm-1": 221, "symmetry": "A1u", "allowed_in": "neither Raman nor infrared", "gruneisen_parameter": 0.44, "slope_cm-1_per_GPa": 3.4, "kinetic_energy_and_motion": "Se 63%, Pt 37%; stretches Pt–Se"}, {"frequency_cm-1": 222, "symmetry": "A2u", "allowed_in": "infrared", "gruneisen_parameter": 0.39, "slope_cm-1_per_GPa": 3.0, "kinetic_energy_and_motion": "Se 67%, Pt 33%; stretches Pt–Se"}, {"frequency_cm-1": 225, "symmetry": "Eu", "allowed_in": "infrared", "gruneisen_parameter": 0.44, "slope_cm-1_per_GPa": 3.4, "kinetic_energy_and_motion": "Se 63%, Pt 37%; stretches Pt–Se"}, {"frequency_cm-1": 228, "symmetry": "Eu", "allowed_in": "infrared", "gruneisen_parameter": 0.37, "slope_cm-1_per_GPa": 3.0, "kinetic_energy_and_motion": "Se 62%, Pt 38%; stretches Pt–Se"}], "bulk_modulus_GPa": 29, "percent_change_of_axes_for_1_percent_of_volume": {"a": 0.14, "c": 0.71}}, "structure": {"cell": {"a": 7.399, "c": 21.166}, "sites": [["Cs", "6c", 0, 0, 0.1995], ["Pt", "3a", 0, 0, 0], ["Pt", "9e", 0.5, 0, 0], ["Se", "18h", 0.1624, 0.8376, 0.6075]], "relaxed_in": "r²SCAN+rVV10", "starting_structure": "a calculated one from the Materials Project"}, "ground_state": {"method": "r²SCAN+rVV10", "program": "dft", "energy_above_hull_meV_per_atom": 0, "magnetic_order": "none"}, "notes_on_the_results": {"notes": ["A separate calculation of its harmonic spectrum, by frozen waves, found no imaginary mode at its own wavevectors."]}, "run_times": {"this_property": ["r²SCAN+rVV10 relaxation in a fixed cell, 5 runs (12 atoms, 5×5×5 k-mesh): from 11 s to 15 s (both of those: 3 steps) on 16 vCPUs (AMD EPYC), summing to 64 s.", "r²SCAN+rVV10 finite-difference Γ-point phonons with their ground state, 4 runs (12 atoms): from 1.9 min (108 k-points) to 6.7 min (320 k-points) on 16 vCPUs (Intel Xeon), summing to 20 min.", "Together these used 5.6 vCPU-hours."]}}